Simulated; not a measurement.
{"formula": "CsTi2(PO3F)2(PO4)F2", "space_group": "P2/c", "property": "Bader charges", "method": {"name": "r²SCAN, with Bader's analysis of the density", "program": "our DFT code", "known_error": "In our tests on over 100 crystals, our DFT code's and VASP's mean charges of an element differed by 0.01 e in the median, and by about 0.3 e at most, in perchlorates, where our DFT code's match a calculation with all the electrons."}, "notes": ["Sites are numbered by element in the order of the structure's list, and are given only where an element's atoms differ by 0.05 e or more.", "A Bader charge is not an oxidation state: in a salt it's usually smaller, and in an alloy it also counts how the atoms share the space.", "Our own script averages the atoms' charges, and gives any maximum of the density on a bond between two like atoms of a non-metal or metalloid to those atoms.", "The remaining notes are on the crystal's structure and ground state.", "In a wide-gap oxide of Ti, V, Nb, Ta, Mo or W, the gap in r²SCAN is typically 0 to 15% below the measured edge of absorption, by our tests."], "values": {"mean_charges_e": {"Cs": 0.96, "Ti": 2.5, "P": 3.92, "O": -1.47, "F": -0.76}, "charges_of_unlike_sites_e": {"F1": -0.69, "F2": -0.84}, "mean_basin_volumes_Å3": {"Cs": 38.0, "Ti": 6.7, "P": 2.8, "O": 16.4, "F": 16.5}}, "structure": {"cell": {"a": 8.579, "b": 8.425, "c": 8.795, "beta": 93.87}, "sites": [["Cs", "2e", 0, 0.1001, 0.25], ["Ti", "4g", 0.3403, 0.2451, 0.9618], ["P", "2f", 0.5, 0.0404, 0.25], ["P", "4g", 0.3057, 0.3929, 0.5996], ["O", "4g", 0.2702, 0.4345, 0.0654], ["O", "4g", 0.3068, 0.3586, 0.7677], ["O", "4g", 0.4073, 0.0616, 0.8556], ["O", "4g", 0.3818, 0.1435, 0.1561], ["O", "4g", 0.4434, 0.3284, 0.5218], ["F", "4g", 0.1404, 0.1682, 0.9486], ["F", "4g", 0.1623, 0.3001, 0.5257]], "relaxed_in": "r²SCAN", "starting_structure": "a calculated one from the Materials Project"}, "ground_state": {"method": "r²SCAN", "program": "our DFT code", "energy_above_hull_meV_per_atom": 0, "magnetic_order": "none"}, "notes_on_the_results": {"notes": ["The basins leave out 9% of the cell, where the density is under 0.001 electrons per bohr³."]}, "run_times": {"this_property": ["Our DFT code, r²SCAN single point with Bader charges (40 atoms, 72 k-points): 28 s on 16 vCPUs (AMD EPYC)."]}}